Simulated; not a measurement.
{"formula": "C9H9FN2O", "space_group": "P-1", "property": "electric field gradients and quadrupole couplings", "method": {"name": "r²SCAN+rVV10", "program": "dft", "known_error": "In our tests on 74 crystals, 83 quadrupole couplings of various elements lay typically 10% from the measured ones, and within 25% four times in five, though small ones can be far off."}, "notes": ["The gradients are for atoms at rest. Vzz is the tensor's principal value of largest size. A coupling is the size of eQVzz/h, for the isotope's tabulated quadrupole moment Q (Stone, IAEA, INDC(NDS)-0833, 2021). A site's number counts its element's sites in the structure's order.", "Our tests had no ²H, and no ¹⁴N in a molecule. Where water or a CH₃, NH₃ or NH₄ group turns, a measured coupling is an average, and can be far smaller.", "The remaining notes are on the crystal's structure and ground state.", "In a crystal of molecules, the gap in r²SCAN+rVV10 was typically 35 to 45% narrower than by G₀W₀ in our tests."], "caution": "Some of these results are doubtful; see the notes after them.", "structure": {"cell": {"a": 6.737, "b": 6.904, "c": 9.608, "alpha": 67.77, "beta": 80.73, "gamma": 74.22}, "sites": [["C", "2i", 0.0098, 0.2578, 0.3725], ["C", "2i", 0.0272, 0.1244, 0.2929], ["C", "2i", 0.1397, 0.0755, 0.8052], ["C", "2i", 0.151, 0.9314, 0.7223], ["C", "2i", 0.1746, 0.6594, 0.5609], ["C", "2i", 0.2444, 0.5543, 0.0766], ["C", "2i", 0.3308, 0.0756, 0.8659], ["C", "2i", 0.3394, 0.8496, 0.6562], ["C", "2i", 0.3503, 0.7166, 0.5757], ["H", "2i", 0.07, 0.35, 0.9359], ["H", "2i", 0.1756, 0.0632, 0.2439], ["H", "2i", 0.1766, 0.5593, 0.4967], ["H", "2i", 0.2967, 0.0745, 0.981], ["H", "2i", 0.3696, 0.5859, 0.1193], ["H", "2i", 0.3888, 0.22, 0.8005], ["H", "2i", 0.4527, 0.9338, 0.8686], ["H", "2i", 0.4787, 0.8932, 0.6639], ["H", "2i", 0.4974, 0.6593, 0.5228], ["O", "2i", 0.2742, 0.4228, 0.0133], ["N", "2i", 0.0407, 0.8076, 0.176], ["N", "2i", 0.0556, 0.6731, 0.0995], ["F", "2i", 0.1834, 0.3096, 0.3879]], "relaxed_in": "r²SCAN+rVV10", "starting_structure": "a measured one from the Crystallography Open Database"}, "values": {"sites": {"C1": {"Vzz_1e21_V_per_m2": -4.48, "asymmetry": 0.9}, "C2": {"Vzz_1e21_V_per_m2": 2.28, "asymmetry": 0.08}, "C3": {"Vzz_1e21_V_per_m2": 2.37, "asymmetry": 0.3}, "C4": {"Vzz_1e21_V_per_m2": 2.51, "asymmetry": 0.41}, "C5": {"Vzz_1e21_V_per_m2": 2.43, "asymmetry": 0.22}, "C6": {"Vzz_1e21_V_per_m2": 3.83, "asymmetry": 0.65}, "C7": {"Vzz_1e21_V_per_m2": 0.83, "asymmetry": 0.84}, "C8": {"Vzz_1e21_V_per_m2": 2.68, "asymmetry": 0.09}, "C9": {"Vzz_1e21_V_per_m2": 2.89, "asymmetry": 0.12}, "H1": {"Vzz_1e21_V_per_m2": 2.78, "asymmetry": 0.21, "isotope": "2H", "quadrupole_coupling_size_MHz": 0.192, "highest_NQR_line_MHz": 0.154}, "H2": {"Vzz_1e21_V_per_m2": 2.92, "asymmetry": 0.06, "isotope": "2H", "quadrupole_coupling_size_MHz": 0.202, "highest_NQR_line_MHz": 0.155}, "H3": {"Vzz_1e21_V_per_m2": 2.86, "asymmetry": 0.08, "isotope": "2H", "quadrupole_coupling_size_MHz": 0.197, "highest_NQR_line_MHz": 0.152}, "H4": {"Vzz_1e21_V_per_m2": 2.78, "asymmetry": 0.05, "isotope": "2H", "quadrupole_coupling_size_MHz": 0.192, "highest_NQR_line_MHz": 0.147}, "H5": {"Vzz_1e21_V_per_m2": 2.54, "asymmetry": 0.05, "isotope": "2H", "quadrupole_coupling_size_MHz": 0.176, "highest_NQR_line_MHz": 0.134}, "H6": {"Vzz_1e21_V_per_m2": 2.75, "asymmetry": 0.03, "isotope": "2H", "quadrupole_coupling_size_MHz": 0.19, "highest_NQR_line_MHz": 0.144}, "H7": {"Vzz_1e21_V_per_m2": 2.77, "asymmetry": 0.04, "isotope": "2H", "quadrupole_coupling_size_MHz": 0.191, "highest_NQR_line_MHz": 0.145}, "H8": {"Vzz_1e21_V_per_m2": 2.92, "asymmetry": 0.07, "isotope": "2H", "quadrupole_coupling_size_MHz": 0.201, "highest_NQR_line_MHz": 0.155}, "H9": {"Vzz_1e21_V_per_m2": 2.91, "asymmetry": 0.06, "isotope": "2H", "quadrupole_coupling_size_MHz": 0.201, "highest_NQR_line_MHz": 0.154}, "O": {"Vzz_1e21_V_per_m2": -14.2, "asymmetry": 0.24, "isotope": "17O", "quadrupole_coupling_size_MHz": 8.8, "highest_NQR_line_MHz": 2.61}, "N1": {"Vzz_1e21_V_per_m2": -10.4, "asymmetry": 0.49, "Vzz_axis": "at 42° to its shortest bond (to C)", "isotope": "14N", "quadrupole_coupling_size_MHz": 5.13, "highest_NQR_line_MHz": 4.47}, "N2": {"Vzz_1e21_V_per_m2": -7.38, "asymmetry": 0.76, "Vzz_axis": "at 89° to the line to its nearest atom, an H", "isotope": "14N", "quadrupole_coupling_size_MHz": 3.65, "highest_NQR_line_MHz": 3.43}, "F": {"Vzz_1e21_V_per_m2": 27.1, "asymmetry": 0.15}}}, "ground_state": {"method": "r²SCAN+rVV10", "program": "dft", "energy_above_hull_meV_per_atom": 281, "magnetic_order": "none"}, "notes_on_the_results": {"notes": ["By Löwdin's projections, N1's p orbital along the axis of Vzz holds 1.58 electrons, and the two across it 1.10 each on average; N2's p orbital along the axis of Vzz holds 1.55 electrons, and the two across it 1.19 each on average. These counts move charge from anions to cations, so they compare only between sites with like neighbours, and to about 0.03 electron. In our tests such counts followed large changes of a gradient, but not always those of about 10%.", "Where the asymmetry is near 1, Vzz's sign and axis say little.", "The remaining notes are on the crystal's structure and ground state.", "Its volume ends 8% smaller than in the measured structure from which it began. The calculation leaves out thermal and zero-point expansion."]}, "run_times": {"this_property": ["r²SCAN+rVV10 single point with electric field gradients (44 atoms, 120 k-points): 18 s on 16 vCPUs (AMD EPYC).", "r²SCAN+rVV10 single point (44 atoms, 120 k-points): 25 s on 16 vCPUs (AMD EPYC).", "Together these used 11 vCPU-minutes."]}}